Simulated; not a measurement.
{"formula": "Sr4SbPO", "space_group": "I4mm", "property": "Raman spectrum", "method": {"name": "harmonic modes at Γ, from force constants by displacements in r²SCAN+rVV10, and Born charges and Raman tensors by perturbation theory in r²SCAN, with Placzek's formula for a powder's areas at 532 nm and 300 K, off resonance", "program": "The DFT code, with our own scripts for the modes, their symmetries and their areas", "known_error": "In our tests on 40 insulators, half of 110 measured Raman lines were met within 1.4%, and nine in ten within 7%; the line of largest area was the one that is measured strongest in 8 of 10 crystals (whose spectra we took from memory), and no efficiency was set against a measured one."}, "notes": ["Strongest means of largest area. Widths aren't calculated, and a narrow line may stand taller.", "Only a few kinds of bond are examined in naming a mode's motion, so it may also stretch others.", "Stability away from Γ wasn't calculated.", "The values leave out spin–orbit coupling.", "The remaining notes are on the crystal's structure and ground state.", "The gap in r²SCAN+rVV10 is typically 20 to 30% too narrow, by our tests.", "With spin–orbit coupling a gap in r²SCAN+rVV10 is usually too narrow, so it needn't be nearer the real one than the gap without."], "caution": "Some of these results are doubtful; see the notes after them.", "values": {"lines_allowed_by_symmetry": 12, "strongest_line_cm-1": 103, "strongest_line_percent_of_area": 52, "strongest_line_efficiency_1e-9_per_cm_per_sr": 230, "total_efficiency_1e-9_per_cm_per_sr": 450, "lines": [{"frequency_cm-1": 65, "symmetry": "E", "area_percent_of_strongest": 2, "kinetic_energy_and_motion": "Sr 84%"}, {"frequency_cm-1": 80, "symmetry": "E", "area_percent_of_strongest": 1, "kinetic_energy_and_motion": "Sr 73%, Sb 21%"}, {"frequency_cm-1": 85, "symmetry": "B1", "area_percent_of_strongest": 6, "kinetic_energy_and_motion": "Sr 100%"}, {"frequency_cm-1": 103, "symmetry": "E", "area_percent_of_strongest": 100, "kinetic_energy_and_motion": "Sr 54%, Sb 42%"}, {"frequency_cm-1": 104, "symmetry": "A1", "area_percent_of_strongest": 17, "kinetic_energy_and_motion": "Sr 88%"}, {"frequency_cm-1": 129, "symmetry": "A1", "area_percent_of_strongest": 7, "kinetic_energy_and_motion": "Sb 69%, Sr 30%"}, {"frequency_cm-1": 138, "symmetry": "E", "area_percent_of_strongest": 2, "kinetic_energy_and_motion": "P 70%, Sr 29%"}, {"frequency_cm-1": 166, "symmetry": "E", "area_percent_of_strongest": 5, "kinetic_energy_and_motion": "Sr 82%"}, {"frequency_cm-1": 172, "symmetry": "A1", "area_percent_of_strongest": 22, "kinetic_energy_and_motion": "Sr 96%"}, {"frequency_cm-1": 227, "symmetry": "A1", "area_percent_of_strongest": 16, "kinetic_energy_and_motion": "P 90%"}, {"frequency_cm-1": 290, "symmetry": "A1", "area_percent_of_strongest": 8, "kinetic_energy_and_motion": "O 88%; stretches Sr–O"}, {"frequency_cm-1": 342, "symmetry": "E", "area_percent_of_strongest": 8, "kinetic_energy_and_motion": "O 89%; stretches Sr–O"}], "optical_modes_by_where_symmetry_allows_them": {"Raman": "B1", "Raman and infrared": "5A1 + 6E"}, "mean_electronic_permittivity": 6.71}, "structure": {"cell": {"a": 4.847, "c": 16.954}, "sites": [["Sr", "2a", 0, 0, 0], ["Sr", "2a", 0, 0, 0.3536], ["Sr", "4b", 0, 0.5, 0.1599], ["Sb", "2a", 0, 0, 0.8045], ["P", "2a", 0, 0, 0.5336], ["O", "2a", 0, 0, 0.1452]], "relaxed_in": "r²SCAN+rVV10", "starting_structure": "a calculated one from the Open Quantum Materials Database"}, "ground_state": {"method": "r²SCAN+rVV10", "program": "dft", "energy_above_hull_meV_per_atom": 2, "magnetic_order": "none"}, "notes_on_the_results": {"notes": ["For the three strongest lines, the sites with at least 15% of the kinetic energy are: Sr2 (46%) and Sb (42%) in the E line at 103 cm⁻¹; Sr1 (62%) and Sr3 (33%) in the A1 line at 172 cm⁻¹; Sr2 (77%) in the A1 line at 104 cm⁻¹. An element's sites are numbered in the structure's order.", "With a least direct gap of only 1.50 eV in r²SCAN+rVV10, the Raman strengths are rough, and in our test a gap of 1.2 eV gave ZnO the wrong strongest line. They grow fast as a gap narrows, so any error in the gap shows in them, and a laser of 2.33 eV that is near the real gap, or above it, gives other strengths, by resonance.", "Polar modes are given at their transverse frequencies, with only the Raman area that is scattered within about 15 cm⁻¹ of those. Their longitudinal and oblique waves scatter at other frequencies, up to 379 cm⁻¹, and are left out of the lines, the total and the shares."]}, "run_times": {"this_property": ["r²SCAN+rVV10 finite-difference Γ-point phonons with their ground state (7 atoms, 72 k-points): 35 s on 16 vCPUs (AMD EPYC).", "r²SCAN DFPT permittivity and Born charges with their ground state (7 atoms, 72 k-points, 576-point k-mesh for the density and further k-points of its own for the field's response): 2.8 min on 4 vCPUs (AMD EPYC).", "r²SCAN DFPT Raman tensors and χ⁽²⁾ with their ground state (7 atoms, 5×5×5 k-mesh, 13×13×13 k-mesh for the density and further k-points of its own for the field's response): 4.2 min on 16 vCPUs (AMD EPYC).", "Together these used 87 vCPU-minutes."]}}